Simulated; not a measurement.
{"formula": "Fe2RhPt", "space_group": "P4/mmm", "property": "magnetic ground state among collinear orders", "method": {"name": "r²SCAN", "program": "dft", "known_error": "On metals of V to Ni other than oxides and halides in our tests, it told rightly whether a magnet has a net moment or is an antiferromagnet in 82 of 96, made strong magnets' net moments 14% too large on average, and gave moments to 13 of 22 that have no magnetic order. Its competing phases and elements may have used any of our builds. Put on one zero, their energies agreed within 0.13 meV per atom in nine of ten, but about one magnetic run in fifty ended in another state."}, "notes": ["The moments are spins alone, and a site's is that within a sphere whose radius is about 0.4 of its atom's shortest bond.", "The values with spin–orbit coupling rest on a further run, with no atom moved and the spins started along c. All the others leave it out.", "r²SCAN puts the magnetic metals Cr, Fe and Co too low in energy beside many of their compounds, so one that has been made can seem unstable, most of all where that element is among its competing phases.", "Plain r²SCAN's moments in the antiferromagnetic metals that we tested were about right where the measured ones are large, but 1 to 2 μB too high where those are about 2 μB or less. Plain r²SCAN also gives moments, small or large, to many metals that have no magnetic order."], "caution": "Some of these results are doubtful; see the notes after them.", "values": {"magnetic_order": "antiferromagnetic", "kind_of_order_is_decided_in_this_method": true, "net_moment_μB_per_formula_unit": 0.0, "site_moments_μB": {"Fe": [3.35, -3.35]}, "with_spin_orbit": {"sizes_of_spin_moments_μB": {"Fe": 3.34}}, "without_it_on_the_same_k_points": {"sizes_of_spin_moments_μB": {"Fe": 3.35}}, "list_of_orders": [{"order": "the ground state's order (spins opposed in all of the Fe–Fe pairs at 2.83 Å, all at 3.44 Å and none at 4.00 Å)", "energy_meV_per_magnetic_atom": -23}, {"order": "parallel spins", "energy_meV_per_magnetic_atom": 0}, {"order": "spins opposed in half of the Fe–Fe pairs at 2.83 Å, none at 3.44 Å and all at 4.00 Å", "energy_meV_per_magnetic_atom": 13.4}, {"order": "spins opposed in none of the Fe–Fe pairs at 2.83 Å, all at 3.44 Å and none at 4.00 Å", "energy_meV_per_magnetic_atom": 59}]}, "structure": {"cell": {"a": 3.95, "c": 3.47}, "sites": [["Fe", "2e", 0, 0.5, 0.5], ["Rh", "1a", 0, 0, 0], ["Pt", "1c", 0.5, 0.5, 0]], "relaxed_in": "r²SCAN", "starting_structure": "a calculated one from the Alexandria database"}, "ground_state": {"method": "r²SCAN", "program": "dft", "energy_above_hull_meV_per_atom": 13}, "notes_on_the_results": {"notes": ["By their coarse meshes of k-points, the list's energies can be several meV off.", "Spins are opposed in all of the Fe–Fe pairs at 2.79 Å and in all at 3.47 Å.", "This is the lowest state found from 11 collinear starts. The list's distances and energies, per Fe, are from rougher runs with fewer k-points, on the structure relaxed from parallel spins. With the two compared states relaxed and with the full k-points, this state lies 34 meV per Fe below parallel spins. The list leaves out further states, from +116 up."]}}